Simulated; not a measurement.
{"formula": "KAgScBr6", "space_group": "C2", "property": "band gap", "method": {"name": "HSE06, without phonons or spin–orbit coupling", "program": "dft", "known_error": "We have no test on such magnets, and in our tests on 44 magnetic insulators of 3d metals HSE06 missed the measured gap by 0.7 eV on average."}, "notes": ["Whether the gap is direct is judged in the zone of the magnetic cell, which is twice as large as the crystal's primitive cell and folds its bands.", "The remaining notes are on the crystal's structure and ground state.", "r²SCAN+rVV10 can choose the wrong magnetic order, or give one to a crystal that really has none."], "values": {"band_gap_eV": 1.12, "gap_type": "indirect", "least_direct_gap_eV": 1.24, "sizes_of_the_largest_moments_within_atomic_spheres_μB": {"Ag": 0.33, "Br": 0.13}}, "structure": {"cell": {"a": 7.332, "b": 11.535, "c": 6.879, "beta": 95.07}, "sites": [["K", "2a", 0, 0, 0], ["Ag", "2b", 0, 0.3169, 0.5], ["Sc", "2b", 0, 0.6621, 0.5], ["Br", "4c", 0.1166, 0.484, 0.7349], ["Br", "4c", 0.1718, 0.7977, 0.7483], ["Br", "4c", 0.1987, 0.1605, 0.6979]], "relaxed_in": "r²SCAN+rVV10", "starting_structure": "a calculated one from the Alexandria database"}, "ground_state": {"method": "r²SCAN+rVV10", "program": "dft", "energy_above_hull_meV_per_atom": 52, "band_gap_eV": 0.4, "magnetic_order": "antiferromagnetic"}, "run_times": {"this_property": ["HSE06 single point with band energies (18 atoms, 12 k-points, bands at 11 k-points, spin-polarised): 2.2 min on 16 vCPUs (Intel Xeon)."]}}